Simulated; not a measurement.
{"formula": "TiPt5Zn2", "space_group": "I4/mmm", "property": "Bader charges", "method": {"name": "r²SCAN, with Bader's analysis of the density", "program": "our DFT code", "known_error": "In our tests on over 100 crystals, our DFT code's and VASP's mean charges of an element differed by 0.01 e in the median, and by about 0.3 e at most, in perchlorates, where our DFT code's match a calculation with all the electrons."}, "notes": ["Sites are numbered by element in the order of the structure's list, and are given only where an element's atoms differ by 0.05 e or more.", "A Bader charge is not an oxidation state: in a salt it's usually smaller, and in an alloy it also counts how the atoms share the space.", "Our own script averages the atoms' charges, and gives any maximum of the density on a bond between two like atoms of a non-metal or metalloid to those atoms.", "Electrons between the atoms, as in an electride, count as an atom's unless the density has a maximum there.", "The values leave out spin–orbit coupling."], "values": {"mean_charges_e": {"Ti": 1.7, "Pt": -0.59, "Zn": 0.63}, "charges_of_unlike_sites_e": {"Pt1": -0.49, "Pt2": -0.62}, "mean_basin_volumes_Å3": {"Ti": 8.9, "Pt": 17.6, "Zn": 10.2}}, "structure": {"cell": {"a": 3.963, "c": 14.925}, "sites": [["Ti", "2a", 0, 0, 0], ["Pt", "2b", 0, 0, 0.5], ["Pt", "8g", 0, 0.5, 0.1298], ["Zn", "4e", 0, 0, 0.2527]], "relaxed_in": "r²SCAN", "starting_structure": "a calculated one from the Alexandria database"}, "ground_state": {"method": "r²SCAN", "program": "our DFT code", "energy_above_hull_meV_per_atom": 30, "magnetic_order": "none"}, "run_times": {"this_property": ["Our DFT code, r²SCAN single point with Bader charges (8 atoms, 800 k-points): 23 s on 4 vCPUs (AMD EPYC)."]}}